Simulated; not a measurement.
{"material": "amorphous B₄₇Si₃₁Ge₂₂ oxide", "family": "silicate glasses and oxynitrides", "design": {"base": "B", "second": "Ge", "second_percent": 22, "third": "Si", "third_percent": 31, "fourth": null, "fourth_percent": 0, "nitrogen": 0}, "nominal_atomic_percent": {"B": 17.0, "Ge": 7.96, "O": 63.83, "Si": 11.21}, "method": "One cell of this glass, which learned potentials quenched from the melt and DFT then relaxed. One cell's values scatter about the glass's. Springs kept the hot anions from pairing. So fast a quench leaves more disorder than a real glass has, and the composition may really crystallise or unmix. VASP then calculated the cells in r²SCAN+rVV10 at one k-point, without spin. A cell counts as relaxed if no force is over 0.15 eV/Å. A learned potential proposes how the ions follow a strain or a field, and directions in which it slides are pinned. That can leave one cell's modulus a fifth too high. The moduli are Voigt's averages, an upper bound. Neighbours are counted within 1.32 times the cation's usual distance to its three nearest anions, and their means are over the cations. The mean bond length averages each kind of bond's median. The formation energy is from the elements' crystals and molecules, whose runs had their own cutoff and k-meshes, with no correction. The electrons' responses are plain r²SCAN's. The spectrum is of independent electrons on a finer mesh, with the empty bands raised by HSE06's shift. Tauc's line is fitted where α is 30,000 to 200,000 per cm, and no gap is given where it ends well below the cells' lowest transitions. The index is at 633 nm, from ε∞ in a finite field, with that spectrum's dispersion.", "check_against_measurements": {"summary": "Against measurements on dense films and bulk glasses of oxides and oxynitrides, this method's mean error, and its root-mean-square error in a change, were: density 1% low and 5% (45 cases); Young's modulus 18% low and 21% (29 cases); index 1% high and 3% (34 cases); dielectric constant κ 3% low and 37% (76 cases); Tauc gap 13% low and 23% (31 cases, and 1 with no value). Over amorphous materials of all sorts, they were 1% high and 2% for 50 bond lengths, and 1% high and 13% for 53 coordination numbers. No formation energy or thermal conductivity was compared.", "properties": {"density": {"bar": "met", "least_change_taken_as_resolved": "12%"}, "Young's modulus": {"bar": "missed, with an error in a change of 21% (23% among films), against a bar of 11% and 64% for predicting no change", "least_change_taken_as_resolved": "26%"}, "refractive index": {"bar": "missed, with an error in a change of 4.1% among films, against a bar of 3.5% and 19% for predicting no change", "least_change_taken_as_resolved": "7%"}, "dielectric constant κ": {"bar": "missed, with an error in a change of 37% (45% among films), against a bar of 15% and 90% for predicting no change", "least_change_taken_as_resolved": "57%"}, "Tauc gap": {"bar": "missed, with an error in a change of 23%, against a bar of 9% and 39% for predicting no change", "least_change_taken_as_resolved": "26%"}, "mean bond length": {"bar": "missed, with an error in a change of 2.7% among films, against a bar of 2% and 22% for predicting no change", "least_change_taken_as_resolved": "4%"}, "mean coordination number": {"bar": "missed, with an error in a change of 13% (15% among films), against a bar of 10% and 69% for predicting no change", "least_change_taken_as_resolved": "17%"}}}, "atoms_in_the_cell": {"B": 16, "Ge": 8, "O": 62, "Si": 11}, "density_g_per_cm3": 2.503, "youngs_modulus_gpa": 36.07, "mean_coordination": 3.514, "mean_bond_length_angstrom": 1.553, "formation_energy_ev_per_atom": -2.455, "static_dielectric_constant": 4.228, "refractive_index": 1.513, "tauc_gap_ev": 5.309, "bulk_modulus_gpa": 23.931, "shear_modulus_gpa": 14.442, "electronic_dielectric_constant": 2.259, "hse06_gap_between_levels_at_gamma_ev": 5.179, "failures": [], "structure_from_the_learned_potential": {"cubic_cell_side_angstrom": 11.092, "positions_angstrom": {"B": [[3.118, 7.863, 7.324], [10.731, 4.552, 8.204], [0.866, 10.602, 4.722], [1.785, 4.421, 5.242], [9.965, 0.105, 1.934], [7.604, 10.452, 5.111], [6.269, 0.856, 0.383], [2.879, 0.302, 3.915], [6.481, 5.619, 4.064], [10.594, 5.268, 5.851], [4.882, 7.47, 3.763], [9.709, 5.359, 1.744], [2.769, 7.575, 4.989], [7.071, 3.267, 0.143], [10.141, 6.585, 3.821], [6.358, 4.77, 1.955]], "Ge": [[5.199, 0.649, 5.553], [11.029, 2.201, 9.573], [2.665, 7.56, 2.262], [7.319, 9.568, 10.202], [0.249, 0.687, 7.149], [2.426, 5.26, 7.855], [10.644, 2.677, 1.467], [8.305, 6.754, 10.743]], "O": [[7.682, 1.665, 7.966], [2.261, 7.851, 6.223], [2.766, 6.108, 1.29], [7.152, 4.959, 3.04], [1.959, 7.377, 3.886], [6.126, 9.473, 8.948], [2.541, 5.132, 6.126], [6.391, 10.837, 4.634], [10.114, 5.035, 7.092], [1.217, 0.339, 5.769], [3.798, 10.696, 9.348], [0.604, 2.622, 2.845], [2.476, 3.73, 4.305], [1.609, 8.573, 1.346], [1.103, 1.638, 8.361], [6.935, 4.482, 0.753], [0.574, 2.531, 0.054], [7.63, 3.29, 9.995], [9.108, 6.432, 1.151], [2.456, 10.879, 0.471], [3.96, 8.903, 7.502], [4.968, 0.455, 0.46], [9.185, 10.285, 2.572], [8.934, 9.487, 9.553], [6.583, 2.147, 0.758], [10.111, 6.341, 5.163], [7.266, 8.112, 0.094], [3.373, 3.901, 8.372], [6.514, 3.924, 7.496], [10.812, 10.287, 7.884], [10.302, 5.532, 2.961], [8.179, 9.29, 4.686], [3.149, 1.984, 10.315], [7.891, 2.786, 5.585], [8.588, 6.2, 9.24], [9.726, 4.125, 1.162], [2.991, 1.432, 3.18], [3.096, 6.832, 8.233], [2.819, 3.536, 1.715], [0.873, 5.018, 8.608], [4.356, 7.971, 2.585], [0.431, 4.421, 5.285], [1.803, 10.532, 3.732], [7.253, 11.083, 11.087], [3.785, 11.039, 4.845], [0.371, 9.664, 10.363], [9.501, 1.379, 1.754], [9.999, 0.792, 9.82], [5.369, 2.444, 9.251], [10.762, 9.979, 4.675], [5.317, 2.401, 5.555], [5.011, 4.954, 2.095], [0.129, 10.857, 1.54], [5.221, 0.12, 7.203], [4.149, 4.4, 10.767], [9.939, 7.838, 3.347], [4.135, 7.467, 4.904], [6.193, 4.942, 5.199], [10.078, 1.804, 6.684], [10.138, 3.547, 8.916], [6.123, 6.91, 3.808], [8.294, 0.127, 5.992]], "Si": [[3.99, 3.201, 9.674], [6.833, 2.855, 8.668], [3.679, 4.775, 1.176], [4.788, 10.06, 8.25], [6.464, 3.522, 5.922], [8.492, 1.62, 6.553], [9.546, 9.312, 3.826], [2.196, 2.825, 3.004], [3.601, 0.476, 10.685], [10.299, 10.327, 9.43], [1.15, 9.967, 0.666]]}}, "structure_relaxed_by_dft": {"cubic_cell_side_angstrom": 11.088, "positions_angstrom": {"B": [[3.097, 7.884, 7.336], [10.71, 4.545, 8.206], [0.874, 10.577, 4.716], [1.782, 4.414, 5.246], [9.955, 0.113, 1.935], [7.603, 10.432, 5.111], [6.279, 0.863, 0.395], [2.885, 0.282, 3.915], [6.49, 5.643, 4.054], [10.566, 5.249, 5.843], [4.868, 7.485, 3.775], [9.72, 5.355, 1.72], [2.745, 7.573, 5.003], [7.087, 3.272, 0.143], [10.145, 6.57, 3.801], [6.37, 4.8, 1.939]], "Ge": [[5.202, 0.644, 5.551], [11.03, 2.19, 9.572], [2.645, 7.558, 2.275], [7.308, 9.557, 10.21], [0.256, 0.679, 7.142], [2.414, 5.268, 7.859], [10.644, 2.672, 1.47], [8.28, 6.718, 10.724]], "O": [[7.686, 1.669, 7.952], [2.236, 7.87, 6.232], [2.753, 6.104, 1.304], [7.169, 5.002, 3.019], [1.938, 7.353, 3.897], [6.121, 9.485, 8.949], [2.533, 5.14, 6.129], [6.383, 10.811, 4.638], [10.093, 5.024, 7.09], [1.228, 0.326, 5.762], [3.794, 10.716, 9.348], [0.609, 2.626, 2.848], [2.482, 3.712, 4.32], [1.59, 8.575, 1.361], [1.116, 1.628, 8.361], [6.941, 4.501, 0.734], [0.588, 2.524, 0.06], [7.64, 3.28, 9.988], [9.115, 6.433, 1.134], [2.462, 10.874, 0.484], [3.943, 8.922, 7.511], [4.973, 0.469, 0.465], [9.184, 10.273, 2.566], [8.932, 9.465, 9.576], [6.602, 2.157, 0.768], [10.076, 6.313, 5.14], [7.228, 8.077, 0.075], [3.363, 3.9, 8.358], [6.522, 3.927, 7.484], [10.799, 10.279, 7.88], [10.338, 5.527, 2.929], [8.182, 9.27, 4.684], [3.149, 1.996, 10.319], [7.903, 2.791, 5.575], [8.586, 6.147, 9.226], [9.718, 4.116, 1.143], [2.985, 1.417, 3.183], [3.081, 6.842, 8.239], [2.84, 3.532, 1.73], [0.862, 5.014, 8.61], [4.335, 7.984, 2.593], [0.427, 4.416, 5.291], [1.817, 10.493, 3.729], [7.26, 11.073, 0.011], [3.785, 11.026, 4.855], [0.374, 9.665, 10.365], [9.485, 1.391, 1.77], [9.989, 0.786, 9.817], [5.373, 2.462, 9.249], [10.755, 9.975, 4.666], [5.329, 2.398, 5.541], [5.02, 4.97, 2.083], [0.129, 10.88, 1.533], [5.227, 0.137, 7.208], [4.136, 4.414, 10.756], [9.95, 7.829, 3.334], [4.116, 7.473, 4.916], [6.208, 4.934, 5.172], [10.089, 1.8, 6.661], [10.129, 3.53, 8.917], [6.115, 6.933, 3.812], [8.289, 0.124, 5.987]], "Si": [[3.986, 3.21, 9.665], [6.84, 2.859, 8.659], [3.68, 4.778, 1.177], [4.78, 10.074, 8.253], [6.472, 3.524, 5.907], [8.499, 1.618, 6.54], [9.544, 9.298, 3.819], [2.205, 2.817, 3.011], [3.601, 0.488, 10.695], [10.293, 10.313, 9.431], [1.147, 9.973, 0.675]]}}, "run_times": ["melt and quench on the learned potential PET-MAD-S 1.6 (with VASP's single points, to correct its pressure), 6 runs (97 to 102 atoms): 6,222 to 14,316 s each on 4 vCPUs (AMD EPYC, Intel Xeon).", "r²SCAN+rVV10 relaxation in VASP, 6 runs (97 to 102 atoms): 396 to 1,467 s each on 16 vCPUs (AMD EPYC, Intel Xeon).", "r²SCAN response to a field in VASP, 4 runs (97 to 102 atoms): 869 to 2,506 s each on 16 vCPUs (AMD EPYC, Intel Xeon).", "r²SCAN response to a field in VASP (again, by damped steps, as the Born charges had missed their sum rule) (97 atoms): 1,214 s on 16 vCPUs (Intel Xeon).", "r²SCAN+rVV10 force constants in VASP, 4 runs (97 to 102 atoms): 873 to 1,957 s each on 16 vCPUs (AMD EPYC, Intel Xeon).", "r²SCAN+rVV10 elastic constants in VASP, 6 runs (97 to 102 atoms): 2,163 to 4,188 s each on 16 vCPUs (AMD EPYC).", "HSE06 levels in VASP, 4 runs (97 to 102 atoms): 144 to 227 s each on 16 vCPUs (AMD EPYC, Intel Xeon).", "r²SCAN optical spectrum in VASP, 4 runs (97 to 102 atoms): 573 to 974 s each on 16 vCPUs (AMD EPYC, Intel Xeon)."]}